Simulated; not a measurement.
{"formula": "Rb2Cd3O4", "space_group": "C2/c", "property": "electric field gradients and quadrupole couplings", "method": {"name": "r²SCAN", "program": "dft", "known_error": "In our tests on 74 crystals, 83 quadrupole couplings of various elements lay typically 10% from the measured ones, and within 25% four times in five, though small ones can be far off."}, "notes": ["The gradients are for atoms at rest. Vzz is the tensor's principal value of largest size. A coupling is the size of eQVzz/h, for the isotope's tabulated quadrupole moment Q (Stone, IAEA, INDC(NDS)-0833, 2021). A site's number counts its element's sites in the structure's order.", "The remaining notes are on the crystal's structure and ground state.", "The gap of an oxide of Zn, Cd, In or tetravalent Sn in r²SCAN is often half the real one."], "caution": "Some of these results are doubtful; see the notes after them.", "structure": {"cell": {"a": 15.849, "b": 6.902, "c": 6.406, "beta": 104.84}, "sites": [["Rb", "8f", 0.1175, 0.11, 0.4751], ["Cd", "4e", 0, 0.5264, 0.25], ["Cd", "8f", 0.1867, 0.3852, 0.0818], ["O", "8f", 0.0504, 0.3049, 0.0497], ["O", "8f", 0.2283, 0.3634, 0.7792]], "relaxed_in": "r²SCAN", "starting_structure": "a guess, made by putting other elements into another crystal's structure, and relaxing or resizing it with learned potentials"}, "values": {"sites": {"Rb": {"Vzz_1e21_V_per_m2": -5.2, "asymmetry": 0.87, "Vzz_axis": "at 60° to its shortest bond (to O)", "isotope": "87Rb", "quadrupole_coupling_size_MHz": 16.8, "highest_NQR_line_MHz": 9.4}, "Cd1": {"Vzz_1e21_V_per_m2": 17.6, "asymmetry": 0.52}, "Cd2": {"Vzz_1e21_V_per_m2": 8.45, "asymmetry": 0.21}, "O1": {"Vzz_1e21_V_per_m2": -1.78, "asymmetry": 0.63, "isotope": "17O", "quadrupole_coupling_size_MHz": 1.1, "highest_NQR_line_MHz": 0.31}, "O2": {"Vzz_1e21_V_per_m2": -7.07, "asymmetry": 0.61, "isotope": "17O", "quadrupole_coupling_size_MHz": 4.37, "highest_NQR_line_MHz": 1.23}}}, "ground_state": {"method": "r²SCAN", "program": "dft", "energy_above_hull_meV_per_atom": 4, "magnetic_order": "none"}, "notes_on_the_results": {"notes": ["Where the asymmetry is near 1, Vzz's sign and axis say little."]}, "run_times": {"this_property": ["r²SCAN single point with electric field gradients (18 atoms, 120 k-points): 10 s on 16 vCPUs (AMD EPYC)."]}}